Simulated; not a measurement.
{"material": "amorphous As₂₂Te₆₆Se₁₂", "nominal_atomic_percent": {"As": 22.0, "Se": 12.0, "Te": 66.0}, "how_its_cells_were_made": "A learned potential (a NEP) cooled 6 melts of about 100 atoms (starting temperature 1200 K) at 0.7 K/ps, under 0.3 GPa, and another, PET-MAD, annealed them. VASP, in r²SCAN+rVV10 without spin, then relaxed each glass's atoms and volume at 0 K. The melts were cooled under a load, which was chosen to bring six trial glasses near their measured densities. So fast a quench leaves more disorder than a real glass has, and the composition may really crystallise or unmix.", "cell": "Number 2 of 6. One cell's values scatter about the glass's.", "atoms_in_the_cell": {"As": 22, "Se": 12, "Te": 66}, "structure": {"method": "A learned potential's quench, last relaxed in r²SCAN+rVV10 by our DFT code.", "cubic_cell_side_angstrom": 14.985, "positions_angstrom": {"As": [[13.39, 11.53, 3.89], [9.2, 9.54, 9.08], [2.33, 4.81, 0.43], [11.95, 0.38, 4.18], [1.91, 8.08, 0.65], [13.6, 3.84, 5.47], [5.48, 10.22, 10.5], [7.05, 9.37, 0.7], [10.43, 13.1, 8.81], [9.97, 9.2, 5.42], [0.83, 6.72, 5.13], [5.74, 4.53, 8.77], [6.43, 2.28, 7.96], [9.32, 4.66, 7.28], [4.21, 8.77, 6.85], [5.72, 0.27, 12.18], [7.58, 13.65, 0.08], [13.41, 1.62, 0.86], [6.07, 12.14, 13.7], [5.04, 2.45, 2.12], [1.31, 10.0, 3.39], [14.91, 11.8, 10.47]], "Se": [[10.17, 8.02, 7.5], [7.88, 3.09, 6.2], [4.52, 14.02, 13.87], [11.16, 10.88, 9.53], [11.88, 3.11, 3.97], [12.06, 14.87, 1.86], [0.84, 3.76, 4.65], [7.58, 5.99, 8.27], [5.42, 11.16, 0.85], [2.32, 2.46, 14.82], [3.21, 8.77, 2.57], [0.96, 9.09, 5.58]], "Te": [[12.71, 7.58, 14.02], [12.25, 1.01, 11.9], [8.52, 12.3, 7.21], [6.75, 13.39, 10.57], [12.63, 9.52, 5.47], [9.49, 4.47, 12.16], [1.82, 12.79, 11.97], [13.93, 2.28, 8.12], [6.76, 7.57, 3.76], [9.95, 12.46, 0.02], [1.78, 10.74, 8.55], [10.88, 13.55, 12.38], [4.0, 6.32, 6.0], [9.55, 6.95, 4.02], [11.07, 8.99, 1.93], [9.49, 5.93, 14.61], [3.04, 0.73, 8.92], [3.03, 4.32, 11.25], [14.72, 7.43, 2.09], [1.14, 0.98, 2.99], [1.1, 12.65, 6.58], [6.78, 7.65, 12.39], [1.07, 13.68, 1.4], [10.31, 3.17, 9.23], [13.02, 10.93, 1.36], [7.59, 3.15, 2.21], [4.31, 12.19, 9.32], [14.78, 4.77, 1.22], [12.57, 13.31, 7.22], [4.37, 7.69, 13.79], [8.27, 9.84, 13.42], [2.29, 1.64, 11.39], [1.83, 2.6, 7.1], [0.09, 6.42, 12.88], [14.65, 14.91, 14.24], [13.07, 6.45, 5.34], [8.85, 10.69, 2.22], [13.21, 11.93, 12.85], [1.16, 10.37, 14.51], [14.25, 14.14, 9.37], [1.59, 6.36, 7.67], [8.35, 14.84, 3.51], [11.82, 9.32, 12.14], [4.85, 2.65, 14.49], [5.8, 4.22, 11.38], [14.47, 0.2, 5.09], [5.67, 13.92, 3.35], [13.99, 7.52, 8.82], [4.2, 2.3, 5.48], [7.02, 5.56, 0.88], [3.84, 4.78, 2.67], [11.59, 2.57, 14.15], [11.12, 4.53, 1.73], [3.34, 10.19, 12.64], [0.78, 8.21, 10.96], [14.32, 3.7, 10.47], [4.92, 8.02, 9.29], [11.14, 12.68, 4.42], [9.7, 7.47, 10.82], [2.7, 12.05, 4.43], [8.1, 0.61, 13.38], [8.58, 0.02, 6.27], [8.31, 1.21, 9.55], [4.78, 14.58, 5.81], [6.41, 9.59, 5.6], [12.34, 5.69, 10.14]]}}, "density": {"method": "The volume that VASP's r²SCAN+rVV10 gave after the learned potential's quench.", "known_error": "It was about 4% under the measured density in 32 chalcogenide glasses and films.", "g_per_cm3": 5.44}, "thermal_conductivity": {"method": "Calculated by the harmonic theory of Allen and Feldman, in r²SCAN+rVV10 without spin, by our plane-wave PAW DFT code. That relaxed the cell's atoms again at its volume, to 0.003 eV/Å, and found its force constants by perturbation theory, at 300 eV and Γ. They were interpolated to 4×4×4 wavevectors. The long-ranged forces of the Born charges are left out in this cell, where the filled and empty levels at that k-point, which may be a defect's, lie within 0.5 eV, and the levels there are smeared by 0.05 eV. A mode's diffusivity sums its couplings to the others by the heat flux, and we gave that sum's delta function a Gaussian's standard deviation of 0.27 meV, which is four spacings of the lower half of the modes. The modes have Bose–Einstein statistics, and the structure is frozen at every temperature. Anharmonicity, the long free paths of sound waves, any electrons' heat and a film's interfaces are left out.", "known_error": "It usually reads low, and it failed its check on changes. For about 35 chalcogenide glasses and films at room temperature, it gave a median of about 0.75 of the measured value, and 0.6 to 1.15 for eight in ten. Most bulk selenides read about 0.7, as did Ge₂Sb₂Te₅, the best-measured film, while one laboratory's films and two Te-rich glasses mostly read high. It followed the changes among bulk Ge–Ga–Se glasses, but among like tellurides it did worse than assuming none. Other temperatures are unchecked, and many such glasses soften or crystallise below 600 K.", "cautions": ["Some of these results are doubtful; see the notes after them."], "at_300_k_w_per_m_k": 0.128, "along_x_y_and_z_at_300_k_w_per_m_k": [0.121, 0.127, 0.137], "by_temperature_w_per_m_k": {"100 K": 0.122, "150 K": 0.126, "200 K": 0.127, "250 K": 0.128, "300 K": 0.128, "400 K": 0.129, "500 K": 0.129, "600 K": 0.129}, "notes_on_the_results": {"cautions": ["In this cell, some interpolated modes away from Γ are imaginary, and are left out."]}}, "run_times": ["r²SCAN+rVV10 relaxation, perturbation theory and Allen–Feldman sums in our DFT code (100 atoms): 3,031 s on 16 vCPUs (AMD EPYC)."]}